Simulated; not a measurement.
{"material": "amorphous Ta₇₉Si₁₂La₉ oxide", "nominal_atomic_percent": {"La": 2.69, "O": 70.15, "Si": 3.58, "Ta": 23.58}, "how_its_cells_were_made": "The learned potential PET-MAD-S 1.6 cooled 6 melts of about 99 atoms (starting temperature 3800 to 4500 K) at 84 to 98 K/ps, with its pressure corrected to DFT's, to 45% of their starting temperature, and then to 300 K in a few ps. VASP, in r²SCAN+rVV10 without spin, then relaxed each glass's atoms and volume at 0 K. Springs kept the hot anions from pairing. So fast a quench leaves more disorder than a real glass has, and the composition may really crystallise or unmix.", "cell": "Number 6 of 6. One cell's values scatter about the glass's.", "atoms_in_the_cell": {"La": 3, "O": 68, "Si": 3, "Ta": 23}, "structure": {"method": "A learned potential's quench, last relaxed in r²SCAN+rVV10 by our DFT code.", "cubic_cell_side_angstrom": 10.996, "positions_angstrom": {"La": [[10.27, 4.74, 1.4], [8.36, 1.22, 1.68], [5.64, 8.59, 3.96]], "O": [[10.8, 8.6, 3.93], [2.58, 10.4, 8.73], [6.83, 6.49, 2.78], [1.42, 0.31, 1.14], [7.6, 2.25, 5.83], [2.35, 7.05, 9.28], [6.94, 6.89, 7.39], [9.47, 1.6, 8.13], [9.22, 6.57, 8.27], [0.65, 3.15, 10.86], [9.19, 6.73, 2.11], [3.08, 9.45, 0.33], [2.91, 4.64, 7.94], [2.66, 1.91, 3.09], [0.25, 8.73, 9.23], [4.84, 1.74, 5.08], [3.15, 2.01, 8.25], [4.92, 4.19, 6.4], [10.45, 5.49, 3.82], [1.78, 4.25, 1.96], [7.27, 10.98, 0.07], [2.85, 2.06, 0.01], [1.17, 4.95, 6.01], [7.29, 5.46, 0.37], [10.75, 2.4, 2.16], [9.84, 3.96, 6.54], [5.01, 6.56, 5.34], [2.53, 6.82, 0.83], [10.19, 10.89, 2.88], [4.7, 10.63, 3.26], [5.85, 3.66, 3.54], [8.26, 4.36, 2.85], [6.59, 2.04, 9.43], [2.34, 7.05, 5.73], [3.94, 7.53, 2.73], [7.5, 10.83, 3.54], [0.22, 8.07, 6.59], [9.17, 10.65, 5.59], [5.96, 8.49, 1.33], [6.61, 3.05, 0.92], [5.61, 8.88, 6.27], [9.16, 9.33, 7.89], [6.52, 9.19, 9.07], [4.34, 6.68, 7.62], [10.93, 6.14, 10.65], [0.58, 8.64, 1.1], [8.38, 7.85, 10.45], [1.09, 1.28, 9.34], [8.53, 9.16, 1.93], [9.52, 6.51, 5.68], [5.4, 4.62, 9.53], [2.91, 4.57, 10.44], [8.97, 3.29, 10.63], [1.51, 6.75, 3.38], [2.93, 0.09, 5.95], [7.49, 5.01, 5.37], [4.57, 0.24, 10.26], [4.6, 5.2, 1.73], [0.36, 10.58, 7.27], [2.13, 10.24, 3.58], [4.85, 7.1, 10.39], [3.28, 4.89, 4.29], [6.97, 0.21, 7.65], [7.79, 4.25, 8.34], [8.06, 8.04, 4.35], [9.85, 0.74, 10.9], [1.02, 2.23, 6.45], [0.5, 3.72, 8.45]], "Si": [[0.42, 3.71, 6.79], [5.5, 7.35, 6.68], [10.82, 9.12, 7.72]], "Ta": [[8.41, 0.87, 6.79], [3.34, 5.49, 6.11], [4.15, 8.01, 0.89], [8.59, 6.01, 3.94], [3.52, 0.62, 4.17], [1.5, 2.3, 1.6], [7.99, 8.07, 8.64], [7.77, 7.65, 1.23], [6.98, 3.78, 10.04], [0.5, 6.88, 5.05], [10.26, 2.1, 9.83], [6.41, 4.67, 1.97], [8.57, 5.32, 7.01], [5.98, 3.2, 5.3], [3.84, 5.83, 9.36], [2.67, 0.17, 10.44], [2.18, 3.22, 9.35], [1.91, 0.69, 7.37], [6.29, 0.1, 9.58], [2.87, 5.69, 2.6], [0.68, 9.78, 2.56], [1.03, 7.54, 10.53], [8.9, 9.7, 3.92]]}}, "density": {"method": "The volume that VASP's r²SCAN+rVV10 gave after the learned potential's quench.", "known_error": "It was 4% from the measured density (root mean square) in 45 oxide glasses and dense films.", "g_per_cm3": 7.18}, "thermal_conductivity": {"method": "Calculated by the harmonic theory of Allen and Feldman, in r²SCAN+rVV10 without spin, by our plane-wave PAW DFT code. That relaxed the cell's atoms again at its volume, to 0.003 eV/Å, and found its force constants by perturbation theory, at 500 eV and Γ. They were interpolated to 4×4×4 wavevectors, with the long-ranged forces of the Born charges. A mode's diffusivity sums its couplings to the others by the heat flux, and we gave that sum's delta function a Gaussian's standard deviation of 1.2 meV, which is four spacings of the lower half of the modes. The modes have Bose–Einstein statistics, and the structure is frozen at every temperature. Anharmonicity, the long free paths of sound waves, any electrons' heat and a film's interfaces are left out.", "known_error": "It usually reads low, and it failed its check on films. For about 55 bulk oxide glasses at room temperature, it gave a median 0.8 of the measured value, and 0.65 to 1.1 for eight in ten. About a quarter of those were measured as diffusivities, which we multiplied by our own heat capacities. For 19 oxide and nitride films the median was 0.8 too, but that range was 0.5 to 1.6, and it predicted the changes between one laboratory's films no better than assuming none. In–Zn and In–Ga–Zn oxides read 0.45 to 0.75, and no oxide of Hf or Zr could be checked. Other temperatures are nearly unchecked, and the cold values can be much lower still, as Si₃N₄'s was at 100 K.", "at_300_k_w_per_m_k": 0.66, "along_x_y_and_z_at_300_k_w_per_m_k": [0.687, 0.635, 0.657], "by_temperature_w_per_m_k": {"100 K": 0.343, "150 K": 0.46, "200 K": 0.546, "250 K": 0.611, "300 K": 0.66, "400 K": 0.725, "500 K": 0.765, "600 K": 0.79}}, "dielectric_response": {"method": "Perturbation theory in r²SCAN+rVV10 by our DFT code, on a shifted 2×2×2 mesh, with the ions' part from the harmonic modes at Γ. One soft mode can dominate that part in a cell.", "known_error": "These weren't themselves checked against measurements. In 356 oxide cells both constants were a median 2% above those of a method in VASP, whose static constant erred by about 25% against measured oxides. That one was 1.6 to 1.8 times too high for five of nine films with much La or Zr, and only 0.4 to 0.6 of the four highest measured constants, those of Nb₂O₅, SrTa₂O₆, LaLuO₃ and a bismuth borate.", "electronic_dielectric_constant": 4.15, "static_dielectric_constant": 21.8, "mean_born_charges_e": {"La": 4.37, "O": -2.41, "Si": 3.87, "Ta": 6.04}}, "run_times": ["r²SCAN+rVV10 relaxation, perturbation theory with a field and Allen–Feldman sums in our DFT code (97 atoms): 560 s on 16 vCPUs (AMD EPYC)."]}